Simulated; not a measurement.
{"formula": "Ba3ErRu2O9", "space_group": "P6_3/mmc", "property": "altermagnetism and spin splitting", "method": {"name": "r²SCAN", "program": "our DFT code", "known_error": "Its classing of a given order agreed with a second analysis for all 137 antiferromagnets in our tests, so it is as sure as the calculated order and structure."}, "notes": ["The class leaves out the moments of the 4f electrons that are held in the core, and so holds only while those have no order of their own.", "The remaining notes are on the crystal's structure and ground state.", "Er is calculated as trivalent, with its 4f electrons held in the core, so their moment and levels are left out. Its PAW file is pslibrary's, regenerated with an added f projector that was set by agreement with VASP.", "r²SCAN can choose the wrong magnetic order, or give one to a crystal that really has none."], "caution": "The crystal's structure or ground state is in some doubt; see the notes after the results.", "structure": {"cell": {"a": 5.895, "c": 14.387}, "sites": [["Ba", "2b", 0, 0, 0.25], ["Ba", "4f", "1/3", "2/3", 0.0967], ["Er", "2a", 0, 0, 0], ["Ru", "4f", "1/3", "2/3", 0.6612], ["O", "6h", 0.5111, 0.0222, 0.25], ["O", "12k", 0.175, 0.35, 0.5877]], "relaxed_in": "r²SCAN", "starting_structure": "a measured one from the Crystallography Open Database"}, "values": {"is_altermagnet_without_4f_moments": false, "largest_spin_moment_within_a_sphere_without_4f_moments_μB": 1.36, "best_other_order_less_best_altermagnet_meV_per_magnetic_atom": -91}, "ground_state": {"method": "r²SCAN", "program": "our DFT code", "energy_above_hull_meV_per_atom": 0, "magnetic_order_without_4f_moments": "antiferromagnetic"}, "notes_on_the_results": {"notes": ["In the calculated order, spins are parallel out to 2.55 Å, and opposed in all of the Ru–Ru pairs at 5.75 Å and in none at 5.90 Å. The real crystal's pattern can be another.", "It isn't an altermagnet, since an inversion takes one spin's atoms to the other's, which makes the two spins' bands the same at every k-point. Of the orders that were searched, the best altermagnet lies 91 meV per Ru higher. That compares the best order of each sort on the structure and k-points of the search's rougher runs, and so leaves out what each gains by relaxing.", "The remaining notes are on the crystal's structure and ground state.", "Without a U, the gap in r²SCAN of a compound with moments on an open d shell can be several times too narrow.", "The ground state leaves out spin–orbit coupling, which is strong on Ru, and can change or remove the moments, and with them the order and any gap."]}}